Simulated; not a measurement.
{"film": "amorphous In–Ga–Zn oxide (In:Ga:Zn = 1:2:1)", "defect": "one H in an oxygen vacancy", "method": "Plane-wave PAW DFT in VASP 6.6.1, with the potentials In_d, Ga_d_GW, Zn, O and H, at 450 eV, in a periodic amorphous cell of about 72 metal atoms, made self-consistent at the one k-point (¼, ¼, ¼). Each run begins with a rough one in PBEsol, which in a charged cell gives a BRMIX warning, as it starts from neutral atoms. Every run is a single point at a structure that r²SCAN relaxed in our DFT code, in a cell that a learned potential had quenched. A defect's structure is a minimum from a search about one site. It needn't be the lowest there, nor its charge the stable one. The cell has one defect for about 100 O, and a uniform background cancels any charge. Its O are matched to the perfect film's by the least movement, which also names any vacant site, and a distance from the defect is from the nearest of that site and its H. r²SCAN and LAK are meta-GGAs, and HSE06 is a screened hybrid. A hyperfine coupling, as ESR or ENDOR sees it, is between the cell's one unpaired electron and a nucleus, with the atoms at rest, scalar relativity and no spin–orbit coupling. It has an isotropic (Fermi contact) part and a dipolar one, and its principal values include both. The core's polarisation is included for O, and left out for the metals. The nuclear g-factors are 5.586 for ¹H, −0.758 for ¹⁷O, 1.231 for ¹¹⁵In, 1.344 for ⁶⁹Ga and 0.350 for ⁶⁷Zn, from PySCF's table. An atom's spin is that within its own sphere, so the atoms' spins add up to less than one, and H's small sphere holds only about 37% of a neutral H atom's. The spread is the share of the atoms over which the spin lies, by the participation ratio of their spins' sizes. The pattern's standard deviation is that in field of all the ESR lines together, resolved splittings included, from the couplings of all the cell's In, Ga and H, taken as those isotopes, over all directions, at a g of 2 and in a much greater field. It isn't one line's width, and where one nucleus gives most of it, ESR may see separate lines. In, Ga and Zn count as bonded to O within 2.65, 2.35 and 2.5 Å, and to H within 2.45, 2.2 and 2.25, and H to O within 1.3.", "film's_making": "The film is modelled by 8 cubic, periodic and stoichiometric cells of 171 atoms, with no surface and no hydrogen of their own. A learned potential cooled each from a melt, at 10 K/ps from 1,900 to 700 K, at no pressure. r²SCAN relaxed the cells to zero pressure, though a cube keeps a shear stress of about 1 GPa, and aged them: it put a vacancy (neutral, and +2) or a proton at each O, or a hydride beside each metal atom, relaxed, undid that and relaxed again, and kept any form that was over 0.04 eV lower with no O–O or metal–metal bond. A wider search can still find lower ones. A sputtered or ALD film isn't made so, and its structure may differ.", "known_errors": "Such a form is almost never the stable one, and many sites have none. Of about 2,100, 99% lay over the mean of the two neighbouring charges in HSE06, and a neutral H atom by 1.7 to 3.2 eV. In eight small radicals in r²SCAN, each element's largest principal values were on average within 3% of those of PySCF with all electrons. In another, whose spin lies in a p orbital of O, r²SCAN's isotropic part there was 50% too large, and HSE06's 4%. At a Zn with spin in its d shell, the core's term that is left out can exceed the isotropic coupling. In six defects' cells in r²SCAN, four k-points moved the largest isotropic coupling by at most 3%, though in three the gap closed, so a larger cell, which wasn't tried, might not hold the electron so. LAK's and HSE06's values are at r²SCAN's structure, and would differ at their own. No second code has repeated a film.", "lab_check": "Against the largest principal values at ten nuclei, of interstitial Zn in ZnSe, H in CaF₂, muonium in MgO and the radicals ZnH, GaO and InO, HSE06's median miss was 5%, with eight within 30%, which passes our bars of 15% and three quarters. r²SCAN's was 5%, and LAK's 6%. But the only Ga and In among them, in GaO and InO, were 46 and 68% too small in HSE06, 30 and 44% in r²SCAN, and 10 and 12% in LAK. We found no measured coupling of a vacancy, or in a film.", "series": "Hyperfine couplings: single H atoms in oxygen vacancies in amorphous In–Ga–Zn oxide (In:Ga:Zn = 1:2:1)", "cell": {"name": "cell 3, site 150", "atoms_with_no_defect": "In18 Ga36 Zn18 O99", "side_Å": 12.83, "film's_density_g/cm³": 5.66}, "charge": "0", "hydrogen_is": "H on metal", "metals_about_the_vacant_site_in_the_perfect_film": "InGa2Zn", "atoms_within_4_Å_of_the_defect_or_described_below,_by_their_numbers_in_this_cell,_xyz_in_Å": "the vacant site: 1.33 -2.45 1.87; H 170: 0.00 0.00 0.00; Ga 19: -0.83 0.84 -1.06; In 1: 3.06 -2.85 1.73; Zn 71: 1.10 -1.37 0.25; O 148: 0.07 -0.96 1.92; In 17: 0.30 1.26 2.10; Ga 21: 0.38 -1.50 3.95; O 147: 0.66 1.23 -2.11; O 120: -1.65 1.95 0.15; O 166: 0.69 -2.04 -1.54; O 102: 1.39 -2.97 4.46; O 136: -1.99 -0.47 -1.71; Zn 66: 2.15 1.45 -0.66; O 91: 2.68 -0.26 0.02; O 150: 1.05 2.53 0.58; O 109: 2.97 -4.64 2.92; Ga 53: -1.76 -1.57 1.95; O 143: 4.01 -1.71 3.20; O 152: -1.51 -2.82 0.54; Zn 63: 1.16 -0.38 -2.92; In 9: -1.38 -2.54 -1.54; O 100: -1.38 -2.01 3.72; O 95: 1.05 0.20 3.84; Ga 35: 1.72 -4.78 4.24; O 158: -3.01 -0.23 1.59; O 145: 3.90 -4.45 0.47; O 80: 4.94 -1.94 0.71; Zn 70: -3.09 1.74 1.54; In 3: -0.71 3.80 -0.13; O 154: 0.29 -5.74 3.71; O 98: -1.39 2.14 3.01", "electrons": "one more than O²⁻, OH⁻, H⁻ and H₂ need", "spin's_spread": {"r²SCAN": 0.03, "LAK": 0.03, "HSE06": 0.026}, "atom_with_the_most_spin_in_its_sphere": {"r²SCAN": "In 1", "LAK": "In 1", "HSE06": "In 1"}, "nuclei,_which_are_any_H_and_the_atoms_with_the_most_spin_or_contact_density": [{"nucleus": "¹H of atom 170", "neighbours_(and_how_many_O_each_metal_has)": "Ga at 1.59 Å (3 O), Zn at 1.78 Å (3 O); nearest O at 2.15 and 2.53 Å", "spin_in_s,_p_and_d": {"r²SCAN": "-0.001 0.000 0.000", "LAK": "-0.001 0.000 0.000", "HSE06": "-0.001 0.000 0.000"}, "isotropic_coupling_MHz": {"r²SCAN": -5.1, "LAK": -5.1, "HSE06": -3.3}, "principal_values_MHz": {"r²SCAN": [-2.5, -6.1, -6.7], "LAK": [-2.4, -6.2, -6.7], "HSE06": [-0.7, -4.4, -4.9]}}, {"nucleus": "¹¹⁵In of atom 1", "neighbours": "O at 2.09, 2.15, 2.21 and 2.32 Å; nearest metal Zn at 2.86 Å", "from_the_defect_Å": 1.78, "in_the_perfect_film": "O at 2.03, 2.06, 2.13, 2.13 and 2.24 Å; nearest metal Ga at 3.05 Å", "moved_from_there_Å": 0.33, "spin_in_s,_p_and_d": {"r²SCAN": "0.161 0.106 0.001", "LAK": "0.172 0.114 -0.003", "HSE06": "0.190 0.108 0.004"}, "isotropic_coupling_MHz": {"r²SCAN": 5034, "LAK": 5201, "HSE06": 5349}, "principal_values_MHz": {"r²SCAN": [4927, 4930, 5245], "LAK": [5086, 5090, 5427], "HSE06": [5234, 5237, 5576]}}, {"nucleus": "¹⁷O of atom 91", "neighbours_(and_how_many_O_each_metal_has)": "Zn at 1.91 Å (4 O), Zn at 1.92 Å (4 O), Zn at 1.94 Å (3 O)", "from_the_defect_Å": 2.69, "in_the_perfect_film": "Zn at 1.89 Å (4 O), Zn at 1.92 Å (4 O), Zn at 1.94 Å (4 O)", "moved_from_there_Å": 0.04, "spin_in_s,_p_and_d": {"r²SCAN": "0.006 0.062 0.000", "LAK": "0.006 0.061 0.000", "HSE06": "0.006 0.058 0.000"}, "isotropic_coupling_MHz": {"r²SCAN": -50.0, "LAK": -52.4, "HSE06": -48.4}, "principal_values_MHz": {"r²SCAN": [-38.1, -38.3, -73.5], "LAK": [-41.3, -41.8, -74.0], "HSE06": [-36.9, -37.1, -71.3]}}, {"nucleus": "¹⁷O of atom 145", "neighbours_(and_how_many_O_each_metal_has)": "Ga at 1.85 Å (4 O), Ga at 2.03 Å (5 O), In at 2.21 Å (4 O)", "from_the_defect_Å": 3.55, "in_the_perfect_film": "Ga at 1.85 Å (4 O), Ga at 2.02 Å (5 O), In at 2.13 Å (5 O)", "moved_from_there_Å": 0.11, "spin_in_s,_p_and_d": {"r²SCAN": "0.004 0.054 0.000", "LAK": "0.004 0.057 0.000", "HSE06": "0.004 0.054 0.000"}, "isotropic_coupling_MHz": {"r²SCAN": -31.9, "LAK": -33.2, "HSE06": -31.4}, "principal_values_MHz": {"r²SCAN": [-21.1, -21.2, -53.5], "LAK": [-22.6, -22.7, -54.1], "HSE06": [-20.5, -20.7, -53.1]}}, {"nucleus": "⁶⁷Zn of atom 71", "neighbours": "O at 1.94, 1.96 and 2.01 Å; H at 1.78 Å; nearest metal In at 2.86 Å", "from_the_defect_Å": 1.78, "in_the_perfect_film": "O at 1.93, 1.94, 1.95 and 2.03 Å; nearest metal Ga at 3.10 Å", "moved_from_there_Å": 0.05, "spin_in_s,_p_and_d": {"r²SCAN": "0.005 0.022 0.023", "LAK": "0.004 0.022 0.022", "HSE06": "0.007 0.024 0.019"}, "isotropic_coupling_MHz": {"r²SCAN": 21.2, "LAK": 14.5, "HSE06": 26.6}, "principal_values_MHz": {"r²SCAN": [13.2, 14.8, 35.5], "LAK": [6.3, 7.8, 29.6], "HSE06": [18.9, 20.3, 40.7]}}, {"nucleus": "⁶⁷Zn of atom 66", "neighbours": "O at 1.92, 1.95, 1.98 and 2.09 Å; nearest metal Ga at 3.07 Å", "from_the_defect_Å": 2.68, "in_the_perfect_film": "O at 1.92, 1.96, 1.99 and 2.04 Å; nearest metal Zn at 3.09 Å", "moved_from_there_Å": 0.03, "spin_in_s,_p_and_d": {"r²SCAN": "0.004 0.004 0.004", "LAK": "0.004 0.004 0.003", "HSE06": "0.003 0.004 0.002"}, "isotropic_coupling_MHz": {"r²SCAN": 16.7, "LAK": 16.0, "HSE06": 14.2}, "principal_values_MHz": {"r²SCAN": [15.2, 15.9, 19.0], "LAK": [14.6, 15.2, 18.3], "HSE06": [13.0, 13.4, 16.1]}}, {"nucleus": "¹¹⁵In of atom 17", "neighbours": "O at 2.11, 2.12, 2.17, 2.24 and 2.44 Å; nearest metal Ga at 3.10 Å", "from_the_defect_Å": 2.47, "in_the_perfect_film": "O at 2.08, 2.12, 2.16, 2.19 and 2.27 Å; nearest metal Ga at 2.99 Å", "moved_from_there_Å": 0.21, "spin_in_s,_p_and_d": {"r²SCAN": "0.002 0.001 0.000", "LAK": "0.001 0.001 0.000", "HSE06": "0.001 0.001 0.000"}, "isotropic_coupling_MHz": {"r²SCAN": 55.3, "LAK": 41.7, "HSE06": 41.4}, "principal_values_MHz": {"r²SCAN": [53.8, 54.0, 57.9], "LAK": [40.2, 40.4, 44.5], "HSE06": [40.1, 40.3, 44.0]}}], "ESR_pattern's_standard_deviation_mT": {"whole": {"r²SCAN": 516.8, "LAK": 533.9, "HSE06": 549.1}, "without_the_nucleus_that_adds_most": {"r²SCAN": 6.6, "LAK": 4.9, "HSE06": 4.8}}, "run_times": ["r²SCAN single point with spin, and hyperfine couplings, in VASP (171 atoms): 2,341 s on 16 vCPUs (AMD EPYC).", "LAK single point with spin, and hyperfine couplings, in VASP (171 atoms): 1,544 s on 16 vCPUs (Intel Xeon).", "HSE06 single point with spin, and hyperfine couplings, in VASP (171 atoms): 3,907 s on 32 vCPUs (AMD EPYC)."]}